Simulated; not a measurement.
{"formula": "LiIrB", "space_group": "Fddd", "property": "relaxed structure and formation energy", "method": {"name": "r²SCAN", "program": "our DFT code", "known_error": "On alloys and other crystals with few anions or none in our tests, it missed measured formation enthalpies by 0.05 eV per atom and volumes by 1.5% on average. Its competing phases and elements may have used one too. Put on one zero, their energies agreed within 0.13 meV per atom in nine of ten, but about one magnetic run in fifty ended in another state."}, "notes": ["A learned potential took the relaxation's first steps, and DFT finished it. No distortion of lower symmetry was looked for, except any that an order of spins or orbitals brings, so the crystal may be unstable against one.", "The values with spin–orbit coupling rest on a further run, with no atom moved. All the others leave it out. In our tests on six compounds, our DFT code and VASP differed by 0.01 eV per atom on average in the coupling's effect on the formation energy.", "The hull is built from a list of measured and predicted phases of these elements, in the same method. Most of those were relaxed by a learned potential and then loosely by DFT, which in a few left the potential's cell as it was.", "In our tests the cohesive energies of 22 transition metals missed by 0.4 eV per atom on average, and a compound carries its elements' errors in proportion.", "The states at the Fermi level are averaged over about 0.1 eV.", "The formation energy is relative to bcc Li, fcc Ir and α-rhombohedral B.", "Our list of phases has no other structure of this formula, so none was compared."], "values": {"formation_energy_eV_per_atom": -0.575, "energy_above_hull_meV_per_atom": 0, "cohesive_energy_eV_per_atom": 5.54, "band_gap_eV": 0.0, "states_at_fermi_level_per_eV_per_atom": 0.09, "unenhanced_sommerfeld_coefficient_mJ_per_K2_per_mol_of_atoms": 0.21, "density_g_per_cm3": 9.49, "volume_Å3_per_atom": 12.25, "magnetic_order": "none", "formation_energy_with_spin_orbit_eV_per_atom": -0.559, "band_gap_with_spin_orbit_eV": 0.0, "states_at_fermi_level_with_spin_orbit_per_eV_per_atom": 0.09, "dimensions_of_bonding": 3, "is_polar": false, "nearest_neighbours_Å": {"Ir–B": 2.07, "Li–B": 2.37}, "neighbours": {"Li": "4 B (2 at 2.37 and 2 at 2.69 Å), 4 Ir (2 at 2.57 and 2 at 2.88 Å) and 4 Li (2 at 2.76 and 2 at 3.03 Å)", "Ir": "4 B (2 at 2.07 and 2 at 2.13 Å), 4 Li (2 at 2.57 and 2 at 2.88 Å) and 3 Ir (2 at 2.77 and 1 at 2.78 Å)", "B": "4 Ir (2 at 2.07 and 2 at 2.13 Å) and 4 Li (2 at 2.37 and 2 at 2.69 Å)"}, "lowest_mixture_of_other_formulas": [{"formula": "Li2Ir3B2", "space_group": "Pbam", "share_of_atoms": 0.778, "formation_energy_eV_per_atom": -0.477, "structure_is_by_analogy": true}, {"formula": "Li8B7", "space_group": "P-6m2", "share_of_atoms": 0.196, "formation_energy_eV_per_atom": -0.233, "structure_is_from": "our own calculations"}, {"formula": "LiB3", "space_group": "P4/mbm", "share_of_atoms": 0.026, "formation_energy_eV_per_atom": -0.275, "structure_is_from": "the Materials Project"}], "energy_above_that_mixture_meV_per_atom": -151}, "measured": ["Measured at an unlisted temperature: a = 6.116 Å, b = 9.154 Å and c = 10.466 Å (Klünter et al., Journal of Alloys and Compounds, 1994; COD 1511190). The relaxed volume is 0.4% larger. In the measured cell, the relaxed fractional coordinates put every atom within 0.01 Å of its measured place.", "Measured: volume 12.21 Å³/atom (diffraction)."], "structure": {"origin_choice": 2, "cell": {"a": 6.131, "b": 9.184, "c": 10.444}, "sites": [["Li", "16c", 0, 0, 0], ["Ir", "16g", 0.125, 0.125, 0.4919], ["B", "16f", 0.125, 0.4487, 0.125]], "relaxed_in": "r²SCAN", "before_relaxation": {"source": "a measured one from the Crystallography Open Database", "space_group": "Fddd", "origin_choice": 2, "cell": {"a": 6.116, "b": 9.154, "c": 10.466}, "sites": [["Li", "16c", 0, 0, 0], ["Ir", "16g", 0.125, 0.125, 0.4927], ["B", "16f", 0.125, 0.448, 0.125]]}}, "notes_on_the_results": {"notes": ["The relaxed crystal is itself among the listed phases, one from the Materials Project, and the Materials Project or the COD lists a sample in its space group.", "No lower state came from starting with parallel spins.", "It has no gap, as the valence and conduction bands overlap, by at least 0.67 eV.", "With spin–orbit coupling it has no gap, as the valence and conduction bands overlap by at least 0.54 eV. Without it there is none, as they overlap by at least 0.67 eV. The two overlaps come from different k-points, so a change in them needn't all be the coupling's."]}, "run_times": {"relaxation_and_ground_state": ["Our DFT code, r²SCAN single point, 5 runs (12 atoms): from 8 s (240 k-points, light settings) to 16 s (576 k-points) on 4 vCPUs (AMD EPYC), summing to 60 s.", "Our DFT code, r²SCAN relaxation (12 atoms, 256 k-points, 5 steps): 8 s on 16 vCPUs (AMD EPYC).", "Our DFT code, r²SCAN single point with band energies, 2 runs (12 atoms, 7×7×7 k-mesh): 10 s (bands at 258 k-points) and 17 s (bands at 848 k-points) on 16 vCPUs (AMD EPYC).", "Our DFT code, r²SCAN single point with band energies, 2 runs (12 atoms, 7×7×7 k-mesh): 11 s (bands at 32 k-points) and 18 s (bands at 30 k-points) on 4 vCPUs (AMD EPYC).", "Our DFT code, r²SCAN single point with density of states (12 atoms, 189 k-points, 1,512-point k-mesh for the density of states): 12 s on 16 vCPUs (AMD EPYC).", "Our DFT code, r²SCAN+SOC single point with density of states (12 atoms, 189 k-points, 1,512-point k-mesh for the density of states): 23 s on 16 vCPUs (AMD EPYC).", "Our DFT code, r²SCAN+SOC single point with band energies (12 atoms, 189 k-points, bands at 12 k-points): 5 s on 16 vCPUs (AMD EPYC).", "Together these used 26 vCPU-minutes."]}}